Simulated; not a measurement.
{"formula": "Cs3V2Cl9", "space_group": "P6_3/mmc", "property": "refractive index and optical absorption", "method": {"name": "r²SCAN+U+rVV10 by independent particles, moved to HSE06's gap, without excitons, local fields, phonons or spin–orbit coupling", "program": "dft", "known_error": "We have no test on magnets, and in our tests on 54 other crystals with direct gaps over 1.2 eV, it missed the refractive index measured below the gap by 3% on average."}, "notes": ["Those differ slightly, which adds to the error of any difference between the runs, and can by itself fail a check.", "In a magnet one shift for all transitions is crude, and those within an ion's own shell, which colour many such crystals, are missing.", "The onsets share the error of HSE06's gap. In our tests on 44 magnetic insulators of 3d metals, HSE06 missed the measured gap, mostly an edge of absorption, by 0.7 eV on average, and was usually too wide.", "Coordinates of k are in the reciprocal axes of the conventional cell.", "The remaining notes are on the crystal's structure and ground state.", "In our tests on five chlorides and bromides, the gap in r²SCAN with a U was up to 1.5 eV too narrow.", "r²SCAN+U+rVV10 can choose the wrong magnetic order, or give one to a crystal that really has none."], "caution": "The crystal's structure or ground state is in some doubt; see the notes after the results.", "structure": {"cell": {"a": 7.19, "c": 17.747}, "sites": [["Cs", "2b", 0, 0, 0.25], ["Cs", "4f", "1/3", "2/3", 0.0799], ["V", "4f", "1/3", "2/3", 0.6569], ["Cl", "6h", 0.5152, 0.0304, 0.25], ["Cl", "12k", 0.1748, 0.3496, 0.5899]], "relaxed_in": "r²SCAN+U+rVV10 (U = 1 eV on V)", "starting_structure": "a calculated one from the Materials Project"}, "values": {"refractive_index_at_long_wavelengths": 1.78, "electronic_permittivity": 3.16, "refractive_index_at_589_nm": 1.82, "refractive_index_at_589_nm_by_polarisation": {"across c": 1.81, "along c": 1.82}, "birefringence_at_long_wavelengths": 0.003, "birefringence_at_589_nm": 0.003, "abbe_number": 23, "onset_of_direct_absorption_at_1_per_μm_eV": 2.9, "onset_above_band_gap_eV": 0.13, "onset_of_direct_absorption_at_10_per_μm_eV": 4.26, "direct_absorption_at_589_nm_per_μm": 0, "efficiency_of_an_ideal_solar_cell_0.5_μm_thick_by_direct_absorption_percent": 2.5}, "ground_state": {"method": "r²SCAN+U+rVV10", "program": "dft", "energy_above_hull_meV_per_atom": 0, "magnetic_order": "antiferromagnetic", "kind_of_order_is_decided_in_this_method": false}, "notes_on_the_results": {"notes": ["Every transition is moved up by 1.38 eV, which makes the least direct gap 2.90 eV, as in HSE06. The band gap in HSE06 is 2.77 eV, and without phonons nothing is absorbed between the two.", "The transition across r²SCAN+U+rVV10's least direct gap, at a point near k = (0.22, 0, 0), is forbidden or nearly so: its Kane energy 2|p|²/m is under 0.01 eV. No transition at that point up to 3.0 eV higher has a mean Kane energy of 1 eV.", "Some polarisation reaches 1 per μm at 2.90 eV, and at 3.01 eV all of them do, a spread of 0.11 eV. By axis, it is first reached at 2.90 eV across c and 3.01 eV along c. In between, the strongest absorption falls back to 1.7 per μm, at 3.01 eV.", "Up to 10 eV, the mean ε₂, smoothed, has 5 peaks, of which the lowest in energy and the most prominent are 1.1 at 4.4 eV, 1.6 at 5.9 eV, 3.5 at 6.8 eV and 2.8 at 8.0 eV.", "Sunlight (AM1.5G) offers 3.3 mA/cm² above the band gap of 2.77 eV, of which a film 500 nm thick on a mirror, with no reflection at its front, absorbs 1.1 by direct transitions. With only the radiative loss of a perfect absorber with that gap, a film's efficiency would be 2.5%.", "The remaining notes are on the crystal's structure and ground state.", "The magnetic order is undecided, since the lowest states are too close to rank with confidence.", "The gap depends on the order: in r²SCAN+U+rVV10 and on the same k-points, another state, with a net moment of 4.0 μB per formula unit, has a gap that is 0.28 eV narrower."]}, "run_times": {"this_property": ["HSE06 single point with band energies, with its SCF unconverged, 2 runs (28 atoms, 18 k-points, bands at 3 k-points, spin-polarised): 2.1 to 3.9 min each on 32 vCPUs (AMD EPYC).", "PBEsol+U single point (28 atoms, 4 k-points, spin-polarised): 29 s on 4 vCPUs (AMD EPYC).", "PBEsol+U search for the lowest filling of the orbitals (28 atoms, 4 k-points, spin-polarised, light settings): 73 s on 4 vCPUs (AMD EPYC).", "PBEsol+U single point (28 atoms, 4 k-points, spin-polarised): 19 s on 4 vCPUs (AMD EPYC).", "HSE06 single point with band energies (28 atoms, 18 k-points, bands at 3 k-points, spin-polarised): 7.0 min on 32 vCPUs (AMD EPYC).", "r²SCAN+U+rVV10 single point with independent-particle optics, 2 runs (28 atoms, 81 k-points, spin-polarised): 70 s (1 k-point for the optics, 71 empty bands) and 35 min (160 empty bands) on 16 vCPUs (AMD EPYC).", "Together these used 17 vCPU-hours."]}}